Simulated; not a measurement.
{"formula": "Cr3C2", "space_group": "Pnma", "property": "a calculation that gave no result", "of": "relaxed structure and ground state", "method": {"name": "HSE06", "program": "dft", "in_general": "The crystal is relaxed with density functional theory in a plane-wave PAW code, using HSE06, a hybrid functional with a quarter of exact exchange at short range, with spin. DFT starts from a learned potential's guess (PET-MAD or PET-OMat) where that lies near the starting structure, and from the starting structure too where the guess goes far. A few collinear magnetic orders are tried wherever a moment survives, and the relaxation keeps the starting symmetry unless such an order lowers it. All this is at 0 K, for perfectly ordered crystals, without zero-point energy, spin–orbit coupling, a Hubbard U or long-range dispersion forces. Here r²SCAN relaxes each crystal first and searches its magnetic orders. HSE06 then relaxes it again on a coarser k-mesh, and its energy is corrected to the usual mesh by the change that r²SCAN shows between the two. That leaves an error of about 2 meV per atom in an insulator, and up to 20 in a metal. Where both functionals give a crystal no moments and a gap of over 0.15 eV, and r²SCAN shows that the coarser mesh displaces its structure, that is corrected in the same way."}, "notes": ["Its times may leave out other runs that it had begun."], "structure": {"relaxed_in": null, "starting_structure": "a measured one from the Crystallography Open Database", "before_relaxation": {"space_group": "Pnma", "cell": {"a": 5.533, "b": 2.829, "c": 11.472}, "sites": [["Cr", "4c", 0.0163, 0.25, 0.0983], ["Cr", "4c", 0.1808, 0.25, 0.7265], ["Cr", "4c", 0.3691, 0.25, 0.9313], ["C", "4c", 0.0993, 0.25, 0.2939], ["C", "4c", 0.2404, 0.25, 0.5469]]}}, "notes_on_the_results": {"notes": ["The electrons lost their state as the crystal relaxed in HSE06."]}, "run_times": {"this_calculation": ["r²SCAN single point, 2 runs (20 atoms): 35 s (200 k-points, light settings) and 2.5 min (48 k-points, spin-polarised) on 4 vCPUs.", "r²SCAN single point, 79 runs: from 19 s (20 atoms, 180 k-points, spin-polarised, light settings) to 10 min (40 atoms, 100 k-points, spin-polarised, light settings) on 16 vCPUs, summing to 2.9 h.", "r²SCAN relaxation, 5 runs (20 atoms): from 72 s (252 k-points, 7 steps) to 18 min (200 k-points, spin-polarised, 12 steps) on 16 vCPUs, summing to 38 min.", "r²SCAN relaxation, with its SCF unconverged (20 atoms, 200 k-points, spin-polarised, 2 steps): 4.7 min on 16 vCPUs (AMD EPYC).", "HSE06 single point, 4 runs (20 atoms, 135 k-points, spin-polarised): 10 to 23 min each on 32 vCPUs, summing to 57 min.", "HSE06 single point (20 atoms, 135 k-points): 6.3 min on 16 vCPUs (AMD EPYC).", "HSE06 relaxation (20 atoms, 135 k-points, spin-polarised, 11 steps): 71 min on 32 vCPUs (AMD EPYC).", "Together these used 128 vCPU-hours."]}}